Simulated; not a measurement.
{"formula": "Ti0.5Zr1.5InN", "space_group": "P6_3/mmc", "property": "random alloy", "of": {"alloy": "(Ti1-xZrx)2InN", "x": 0.75}, "method": {"name": "r²SCAN on a special quasirandom cell of 64 atoms, at 0 K and without the entropy of mixing", "program": "The DFT code, and icet 4.0 for the arrangement", "known_error": "We have no test on such alloys, and in our tests on eight alloys of two metals, the mixing energy missed the measured or fitted one by 17 meV per atom on average, and by 48 in Cu–Au."}, "notes": ["Neither end member was found to have moments, and the cell was calculated without spin.", "The distances are means over each shared site's 3 nearest atoms."], "structure": {"cell": {"a": 3.237, "c": 14.745}, "sites": [[{"Ti": 0.25, "Zr": 0.75}, "4f", "1/3", "2/3", 0.5827], ["In", "2c", "1/3", "2/3", 0.25], ["N", "2a", 0, 0, 0]], "relaxed_in": "r²SCAN", "starting_structure": "one between the relaxed Ti2InN and Zr2InN, both begun in the structure of Ti2InN, which is a calculated one from the Materials Project"}, "values": {"mixing_energy_meV_per_atom": 25.0, "interaction_parameter_eV_per_shared_site": 0.267, "formation_energy_eV_per_atom": -1.195, "density_g_per_cm3": 7.19, "volume_Å3_per_atom": 16.73, "volume_above_vegards_law_percent": 0.5, "mean_nearest_neighbour_distances_Å": {"Ti–N": 2.14, "Zr–N": 2.26}}, "ground_state": {"method": "r²SCAN", "program": "dft", "energy_above_hull_meV_per_atom": 25}, "notes_on_the_results": {"notes": ["The mixing energy takes the end members on the cell's own k-points, and would be 25.0 meV per atom with them on their usual meshes. In our tests on small cells of metals, the k-points left errors of up to 4 meV per atom in the mixing energy.", "The structure is the supercell's average, in Ti2InN's symmetry, and the atoms lie up to 0.14 Å from its sites. A learned potential took the relaxation's first steps, and DFT finished it.", "The formation energy is relative to ω-Ti (lower in r²SCAN than its usual form), ω-Zr (lower in r²SCAN than its usual form), tetragonal In and N₂ molecules."]}, "run_times": {"this_property": ["r²SCAN single point, 11 runs: from 5 s (8 atoms, 432 k-points, light settings) to 16 s (16 atoms, 216 k-points, spin-polarised, light settings) on 4 vCPUs, summing to 1.9 min.", "r²SCAN relaxation, 2 runs (8 atoms): 26 s (432 k-points, 7 steps) and 53 s (1,024 k-points, 5 steps) on 4 vCPUs (Intel Xeon Platinum 8259CL).", "r²SCAN single point with band energies (8 atoms, 507 k-points, bands at 164 k-points): 13 s on 4 vCPUs (Intel Xeon 6975P-C).", "The learned potential PET-MAD, first guess at the structure, which DFT may not use (8 atoms): 10 s on 4 vCPUs (AMD EPYC).", "r²SCAN single point, 7 runs (8 atoms): from 8 s (363 k-points, light settings) to 63 s (768 k-points) on 4 vCPUs (Intel Xeon), summing to 2.9 min.", "r²SCAN single point (64 atoms, 96 k-points): 5.8 min on 16 vCPUs (Intel Xeon).", "r²SCAN relaxation (8 atoms, 363 k-points, 6 steps): 21 s on 4 vCPUs (Intel Xeon).", "r²SCAN relaxation, 2 runs (4 steps): 8 s (8 atoms, 900 k-points) and 4.1 min (64 atoms, 50 k-points) on 16 vCPUs (Intel Xeon).", "r²SCAN single point with band energies (8 atoms, 432 k-points, bands at 150 k-points): 19 s on 4 vCPUs (Intel Xeon).", "The learned potential PET-MAD, relaxations of the shaken end members, with the choice of their supercell, 2 runs: 32 s (64 atoms) and 50 s (120 atoms) on 4 vCPUs (AMD EPYC).", "HSE06 single point with band energies, 2 runs (8 atoms, bands at 7 k-points): 28 s (162 k-points) and 31 s (128 k-points) on 16 vCPUs (Intel Xeon).", "icet and the learned potential PET-MAD, search for a special quasirandom structure, and its relaxation to start DFT from (64 atoms): 36 s on 4 vCPUs (AMD EPYC).", "Together these used 3.5 vCPU-hours.", "Its runs, timed or not, include those on its pure end members."]}}